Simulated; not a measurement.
{"formula": "ZrCuSiAs", "space_group": "P4/nmm", "property": "dilute substitutional solute", "of": {"solute": "P"}, "method": {"name": "r²SCAN supercell, relaxed in a fixed cell and corrected for its strain", "program": "dft", "known_error": "In pure non-magnetic metals, plain r²SCAN missed 22 measured heats of solution by 0.13 eV on average and up to 0.5, 32 changes of volume by 0.6 Å³ and up to 3.8, with transition metals' the worst, and 18 bindings with a vacancy by 0.07 eV and up to 0.2, and all three heats at saturation were 0.3 to 0.7 eV too high; no compound was checked."}, "notes": ["One atom of P took the place of one of As or Si or Zr or Cu in a supercell of 64 atoms that repeats every 10.3 Å, and the atoms were relaxed in the fixed cell. Each of four unlike sites was calculated."], "values": {"replaces": "As", "heat_of_solution_from_its_element_eV": -0.75, "chemical_potential_of_the_replaced_atom_for_that_heat_from_its_element_eV": -0.36, "heat_of_solution_at_saturation_eV": 0.28, "change_of_volume_Å3_per_solute_atom": -3.7}, "structure": {"origin_choice": 2, "cell": {"a": 3.65, "c": 9.707}, "sites": [["Zr", "2c", 0.25, 0.25, 0.2785], ["Cu", "2a", 0.75, 0.25, 0], ["Si", "2b", 0.75, 0.25, 0.5], ["As", "2c", 0.25, 0.25, 0.8245]], "relaxed_in": "r²SCAN", "starting_structure": "a calculated one from the Materials Project"}, "ground_state": {"method": "r²SCAN", "program": "dft", "energy_above_hull_meV_per_atom": 14, "magnetic_order": "none"}, "notes_on_the_results": {"notes": ["Its heat of solution on As is −0.75 eV, counted from black P (space group Cmce; measured enthalpies usually start from red P or else from white P, which lies higher), so dissolving it gives off heat. That is for the growth of the host that favours the solute most, with a chemical potential, counted from the element at 0 K, of −0.36 eV for As, in equilibrium with elemental Si, solid ZrAs from the Materials Project, solid Cu₄Si from our own calculations and solid ZrCu₄Si₂ from Alexandria. The heat would be −0.39 eV on Si, 1.83 eV on Zr and 2.77 eV on Cu, in the growth that favours each. So those differences needn't be site preferences. The P prefers the site of As to that of Si by 0.36 eV where the host is grown poorest in As, and the site of As to that of Si by 0.26 eV where it is poorest in Si or Zr or Cu. At saturation the heat on As is 0.28 eV, with chemical potentials, counted from the elements at 0 K, of −0.92 eV for P and −0.25 eV for As, in equilibrium with solid ZrAs from the Materials Project and solid Zr₂AsP (structure by analogy). That heat depends on how stable solid Zr₂AsP really is, for which only a predicted structure was used. The higher the heat at saturation, the less dissolves.", "With the P on As, relaxing moves the nearest atoms: 4 Cu by 0.06 Å inwards; 4 Zr by 0.03 Å inwards. The P ends 0.04 Å off the site, and as nearest neighbours has 4 Cu at 2.41 Å and 4 Zr at 2.75 Å. By the cell's stress and the host's bulk modulus, each atom of P would shrink the crystal by 3.7 Å³, or 23% of a mean atom's volume. This state has no moments, and no run started with one on the solute.", "On Si the P would change the volume by −0.5 Å³, and has 4 Si at 2.62 Å and 4 Zr at 2.79 Å. On Zr it would change the volume by +3.6 Å³, ends 0.80 Å off the site, and has 4 Si at 2.37 Å. On Cu it would change the volume by +5.9 Å³, and has 4 Cu at 2.52 Å and 4 As at 2.66 Å.", "No site between the atoms was calculated. Each cell was relaxed again after the P had been pushed 0.3 Å off its place, so that no symmetry could hold it. That gained no more than 0.02 eV. A lower form may still have been missed. Zero-point motion and the entropy of vibrations are left out."]}, "run_times": {"this_property": ["Choice of a supercell: 3 s on 16 vCPUs (Intel Xeon).", "r²SCAN single point, 3 runs (8 atoms, 1,176 k-points): 28 to 33 s each on 4 vCPUs (Intel Xeon), summing to 94 s.", "r²SCAN single point, 8 runs (64 atoms): from 23 s (16 k-points, spin-polarised) to 2.0 min (147 k-points) on 16 vCPUs, summing to 7.5 min.", "r²SCAN relaxation in a fixed cell, 12 runs (64 atoms, 16 k-points): from 14 s (4 steps) to 1.7 min (5 steps) on 16 vCPUs, summing to 8.6 min.", "Together these used 4.4 vCPU-hours.", "Its runs, timed or not, include those on the perfect crystal, but not any shared ones behind its elements' energies and its competing phases."]}}